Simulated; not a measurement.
{"formula": "HfVCl6", "space_group": "P-31c", "property": "band gap", "method": {"name": "HSE06, without phonons or spin–orbit coupling, but for the values that name the coupling", "program": "dft", "known_error": "In our tests on 44 magnetic insulators of 3d metals, HSE06 missed the measured gap, mostly an edge of absorption, by 0.7 eV on average, and was usually too wide."}, "notes": ["Whether the gap is direct is judged in the zone of the magnetic cell, which is twice as large as the crystal's primitive cell and folds its bands.", "Excitations within a partly filled d shell can absorb light far below this gap.", "That is with the moments along c, and is only an estimate, since a magnet's band edges may be other states in the two methods.", "The remaining notes are on the crystal's structure and ground state.", "r²SCAN+U+rVV10 can choose the wrong magnetic order, or give one to a crystal that really has none."], "caution": "The crystal's structure or ground state is in some doubt; see the notes after the results.", "values": {"band_gap_eV": 3.27, "gap_type": "direct", "least_direct_gap_eV": 3.27, "band_gap_with_spin_orbit_eV": 3.22, "sizes_of_the_largest_moments_within_atomic_spheres_μB": {"V": 2.47}}, "structure": {"cell": {"a": 6.216, "c": 11.705}, "sites": [["Hf", "2c", "1/3", "2/3", 0.25], ["V", "2a", 0, 0, 0.25], ["Cl", "12i", 0.0165, 0.3373, 0.1293]], "relaxed_in": "r²SCAN+U+rVV10 (U = 1 eV on V)", "starting_structure": "a calculated one from the Open Quantum Materials Database"}, "ground_state": {"method": "r²SCAN+U+rVV10", "program": "dft", "energy_above_hull_meV_per_atom": 0, "band_gap_eV": 2.4, "band_gap_with_spin_orbit_eV": 2.36, "magnetic_order": "antiferromagnetic", "kind_of_order_is_decided_in_this_method": false}, "notes_on_the_results": {"notes": ["The gap with spin–orbit coupling is HSE06's, less the 0.05 eV that the coupling takes from the gap in r²SCAN+U+rVV10 on this structure.", "The remaining notes are on the crystal's structure and ground state.", "The magnetic order is undecided, since the lowest states are too close to rank with confidence.", "The gap depends on the order: in r²SCAN+U+rVV10 and on the same k-points, another state, with a net moment of 3.0 μB per formula unit, has a gap that is 0.11 eV narrower."]}, "run_times": {"this_property": ["HSE06 single point with band energies (32 atoms, 8 k-points, bands at 5 k-points, spin-polarised): 68 s on 32 vCPUs (AMD EPYC)."]}}